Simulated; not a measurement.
{"formula": "InSb", "space_group": "F-43m", "property": "Bader charges", "method": {"name": "r²SCAN+rVV10, with Bader's analysis of the density", "program": "our DFT code", "known_error": "In our tests on over 100 crystals, our DFT code's and VASP's mean charges of an element differed by 0.01 e in the median, and by about 0.3 e at most, in perchlorates, where our DFT code's match a calculation with all the electrons."}, "notes": ["A Bader charge is not an oxidation state: in a salt it's usually smaller, and in an alloy it also counts how the atoms share the space.", "Our own script averages the atoms' charges, and gives any maximum of the density on a bond between two like atoms of a non-metal or metalloid to those atoms.", "The values leave out spin–orbit coupling.", "The remaining notes are on the crystal's structure and ground state.", "With spin–orbit coupling a gap in r²SCAN+rVV10 is usually too narrow, so it needn't be nearer the real one than the gap without."], "caution": "The crystal's structure or ground state is in some doubt; see the notes after the results.", "values": {"mean_charges_e": {"In": 0.53, "Sb": -0.53}, "mean_basin_volumes_Å3": {"In": 27.6, "Sb": 41.8}}, "structure": {"cell": {"a": 6.522}, "sites": [["In", "4a", 0, 0, 0], ["Sb", "4c", 0.25, 0.25, 0.25]], "relaxed_in": "r²SCAN+rVV10", "starting_structure": "a measured one from the Crystallography Open Database"}, "ground_state": {"method": "r²SCAN+rVV10", "program": "our DFT code", "energy_above_hull_meV_per_atom": 0, "magnetic_order": "none"}, "notes_on_the_results": {"notes": ["The remaining notes are on the crystal's structure and ground state.", "In r²SCAN+rVV10, a gap as narrow as this crystal's is often half the real one, or less."]}, "run_times": {"this_property": ["Our DFT code, r²SCAN+rVV10 single point with Bader charges (2 atoms, 8×8×8 k-mesh): 3 s on 4 vCPUs (AMD EPYC)."]}}